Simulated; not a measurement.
{"formula": "IrPSe", "space_group": "Pbca", "property": "spin–orbit splittings at the band edges", "method": {"name": "r²SCAN with spin–orbit coupling", "program": "dft", "known_error": "In our tests on 11 semiconductors with no atom heavier than tellurium, r²SCAN's split-off energies were typically 5% under the measured ones (in Carrier and Wei, arXiv:cond-mat/0403409), while its gaps are usually too narrow, and its spin splittings have had only one test against measurement (Sakano et al., arXiv:1205.3005)."}, "notes": ["The bands, and so the gap, were made self-consistent with spin–orbit coupling, with no atom moved.", "The crystal has an inversion, which with time reversal keeps every level twofold, so no band's spins are split.", "Coordinates of k are in the reciprocal axes of the conventional cell.", "The remaining notes are on the crystal's structure and ground state.", "The gap in r²SCAN is typically 20 to 30% too narrow, by our tests."], "caution": "The crystal's structure or ground state is in some doubt; see the notes after the results.", "structure": {"cell": {"a": 5.83, "b": 5.908, "c": 11.771}, "sites": [["Ir", "8c", 0.0167, 0.1843, 0.1187], ["P", "8c", 0.1208, 0.6808, 0.5666], ["Se", "8c", 0.115, 0.0829, 0.3244]], "relaxed_in": "r²SCAN", "starting_structure": "a guess, made by putting other elements into another crystal's structure, and relaxing or resizing it with learned potentials"}, "values": {"r²SCAN_gap_without_the_coupling_eV": 1.74, "r²SCAN_gap_with_the_coupling_eV": 1.7, "valence_top_at": "Γ", "conduction_bottom_at": "near k = (0.12, 0, 0)", "valence_spin_splitting_meV": 0, "valence_spin_splitting_coefficient_α_eV_Å": 0, "conduction_spin_splitting_meV": 0, "conduction_spin_splitting_coefficient_α_eV_Å": 0}, "ground_state": {"method": "r²SCAN", "program": "dft", "energy_above_hull_meV_per_atom": 14, "magnetic_order": "none"}, "notes_on_the_results": {"notes": ["Without the coupling, neither edge is a threefold level that lies clear of the other bands, so no split-off energy is given.", "The remaining notes are on the crystal's structure and ground state.", "The crystal lies 14 meV per atom above another structure of this formula, one from our own calculations in space group Pca2_1."]}, "run_times": {"this_property": ["r²SCAN+SOC single point with band energies (24 atoms, 24 k-points, with a search for the band edges over many further k-points): 44 s on 16 vCPUs (Intel Xeon)."]}}